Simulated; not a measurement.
{"formula": "Sc3TiPt12", "space_group": "P4/mmm", "property": "relaxed structure and formation energy", "method": {"name": "r²SCAN", "program": "our DFT code", "known_error": "On alloys and other crystals with few anions or none in our tests, it missed measured formation enthalpies by 0.05 eV per atom and volumes by 1.5% on average. Its competing phases and elements may have used any of our builds. Put on one zero, their energies agreed within 0.13 meV per atom in nine of ten, but about one magnetic run in fifty ended in another state."}, "notes": ["A learned potential took the relaxation's first steps, and DFT finished it. No distortion of lower symmetry was looked for, except any that an order of spins or orbitals brings, so the crystal may be unstable against one.", "The values with spin–orbit coupling rest on a further run, with no atom moved. All the others leave it out. In our tests on six compounds, our DFT code and VASP differed by 0.01 eV per atom on average in the coupling's effect on the formation energy.", "The hull is built from a list of measured and predicted phases of these elements, in the same method. Most of those were relaxed by a learned potential and then loosely by DFT, which in a few left the potential's cell as it was.", "In our tests the cohesive energies of 22 transition metals missed by 0.4 eV per atom on average, and a compound carries its elements' errors in proportion.", "The states at the Fermi level are averaged over about 0.1 eV.", "A label such as Sc1 counts that element's sites, in the structure's order.", "The formation energy is relative to hcp Sc (ferromagnetic in r²SCAN, unlike the real metal; the moments lower that metal by about 40 meV per Sc atom), ω-Ti (lower in r²SCAN than its usual form) and fcc Pt.", "Our list of phases has no other structure of this formula, so none was compared."], "values": {"formation_energy_eV_per_atom": -1.082, "energy_above_hull_meV_per_atom": 0, "cohesive_energy_eV_per_atom": 6.39, "band_gap_eV": 0.0, "states_at_fermi_level_per_eV_per_atom": 0.59, "unenhanced_sommerfeld_coefficient_mJ_per_K2_per_mol_of_atoms": 1.39, "density_g_per_cm3": 16.84, "volume_Å3_per_atom": 15.56, "magnetic_order": "none", "formation_energy_with_spin_orbit_eV_per_atom": -1.053, "band_gap_with_spin_orbit_eV": 0.0, "states_at_fermi_level_with_spin_orbit_per_eV_per_atom": 0.62, "dimensions_of_bonding": 3, "is_polar": false, "nearest_neighbours_Å": {"Pt–Pt": 2.75, "Ti–Pt": 2.75, "Sc–Pt": 2.79}, "neighbours": {"Sc1 and Sc2": "12 Pt at 2.79 to 2.85 Å [cuboctahedron]", "Ti": "12 Pt (8 at 2.75 and 4 at 2.80 Å) [cuboctahedron]", "Pt1, Pt3 and Pt4": "4 Sc at 2.79 to 2.81 Å and 8 Pt at 2.80 to 2.82 Å [cuboctahedron]", "Pt2": "8 Pt at 2.75 Å and 4 Ti at 2.80 Å [cuboctahedron]", "Pt5": "2 Ti at 2.75 Å, 8 Pt (2 at 2.75, 4 at 2.80 and 2 at 2.82 Å) and 2 Sc at 2.85 Å [cuboctahedron]"}, "shortest_distances_of_other_pairs_Å": {"Sc–Ti": 3.96, "Sc–Sc": 3.96, "Ti–Ti": 3.96}, "lowest_mixture_of_other_formulas": [{"formula": "Sc2TiPt9", "space_group": "P4/mmm", "share_of_atoms": 0.75, "formation_energy_eV_per_atom": -1.069, "structure_is_from": "Alexandria"}, {"formula": "ScPt3", "space_group": "Pm-3m", "share_of_atoms": 0.25, "formation_energy_eV_per_atom": -1.119, "structure_is_from": "the Materials Project"}], "energy_above_that_mixture_meV_per_atom": 0}, "structure": {"cell": {"a": 3.963, "c": 15.852}, "sites": [["Sc", "1a", 0, 0, 0], ["Sc", "2g", 0, 0, 0.2502], ["Ti", "1b", 0, 0, 0.5], ["Pt", "1c", 0.5, 0.5, 0], ["Pt", "1d", 0.5, 0.5, 0.5], ["Pt", "2h", 0.5, 0.5, 0.2529], ["Pt", "4i", 0, 0.5, 0.1261], ["Pt", "4i", 0, 0.5, 0.3798]], "relaxed_in": "r²SCAN", "before_relaxation": {"source": "a calculated one from the Alexandria database", "space_group": "P4/mmm", "cell": {"a": 3.989, "c": 15.987}, "sites": [["Sc", "1a", 0, 0, 0], ["Sc", "2g", 0, 0, 0.2502], ["Ti", "1b", 0, 0, 0.5], ["Pt", "1c", 0.5, 0.5, 0], ["Pt", "1d", 0.5, 0.5, 0.5], ["Pt", "2h", 0.5, 0.5, 0.2529], ["Pt", "4i", 0, 0.5, 0.1261], ["Pt", "4i", 0, 0.5, 0.3798]]}}, "notes_on_the_results": {"notes": ["The relaxed crystal is itself among the listed phases, one from Alexandria.", "No lower state came from starting with parallel or opposed spins."]}, "run_times": {"relaxation_and_ground_state": ["The learned potential PET-MAD, first guess at the structure, which DFT may not use (16 atoms): 17 s on 4 vCPUs (AMD EPYC).", "Our DFT code, r²SCAN single point, 2 runs (16 atoms): 17 s (243 k-points, light settings) and 21 s (32 k-points, spin-polarised) on 4 vCPUs (Intel Xeon).", "Our DFT code, r²SCAN single point, 13 runs (16 atoms): from 7 s to 15 s (both of those: 243 k-points, spin-polarised, light settings) on 16 vCPUs, summing to 2.4 min.", "Our DFT code, r²SCAN relaxation, 2 runs (16 atoms, 4 steps): 13 s (196 k-points) and 24 s (864 k-points) on 16 vCPUs (AMD EPYC).", "Our DFT code, r²SCAN single point with band energies (16 atoms, 196 k-points, bands at 111 k-points): 16 s on 16 vCPUs (AMD EPYC).", "Our DFT code, r²SCAN single point with density of states (16 atoms, 98 k-points, 784-point k-mesh for the density of states): 16 s on 16 vCPUs (AMD EPYC).", "Our DFT code, r²SCAN+SOC single point with density of states (16 atoms, 98 k-points, 784-point k-mesh for the density of states): 35 s on 16 vCPUs (AMD EPYC).", "Together these used 70 vCPU-minutes."]}}